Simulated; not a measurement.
{"material": "amorphous Si₆₉Ti₁₃B₁₁Al₇ oxide", "family": "silicate glasses and oxynitrides", "design": {"base": "Si", "second": "Al", "second_percent": 7, "third": "Ti", "third_percent": 13, "fourth": "B", "fourth_percent": 11, "nitrogen": 0}, "nominal_atomic_percent": {"Al": 2.41, "B": 3.78, "O": 65.64, "Si": 23.71, "Ti": 4.47}, "method": "One cell of this glass, which learned potentials quenched from the melt and DFT then relaxed. One cell's values scatter about the glass's. Springs kept the hot anions from pairing. So fast a quench leaves more disorder than a real glass has, and the composition may really crystallise or unmix. VASP then calculated the cells in r²SCAN+rVV10 at one k-point, without spin. A cell counts as relaxed if no force is over 0.15 eV/Å. A learned potential proposes how the ions follow a strain or a field, and directions in which it slides are pinned. That can leave one cell's modulus a fifth too high. The moduli are Voigt's averages, an upper bound. Neighbours are counted within 1.32 times the cation's usual distance to its three nearest anions, and their means are over the cations. The mean bond length averages each kind of bond's median. The formation energy is from the elements' crystals and molecules, whose runs had their own cutoff and k-meshes, with no correction. The electrons' responses are plain r²SCAN's. The spectrum is of independent electrons on a finer mesh, with the empty bands raised by HSE06's shift. Tauc's line is fitted where α is 30,000 to 100,000 per cm, and no gap is given where it ends well below the cells' lowest transitions. The index is at 633 nm, from ε∞ in a finite field, with that spectrum's dispersion.", "check_against_measurements": {"summary": "Against measurements on dense films and bulk glasses of oxides and oxynitrides, this method's mean error, and its root-mean-square error in a change, were: density 1% low and 5% (45 cases); Young's modulus 18% low and 21% (29 cases); index 1% high and 3% (34 cases); dielectric constant κ 3% low and 37% (76 cases); Tauc gap 13% low and 23% (31 cases, and 1 with no value). Over amorphous materials of all sorts, they were 1% high and 2% for 50 bond lengths, and 1% high and 13% for 53 coordination numbers. No formation energy or thermal conductivity was compared.", "properties": {"density": {"bar": "met", "least_change_taken_as_resolved": "12%"}, "Young's modulus": {"bar": "missed, with an error in a change of 21% (23% among films), against a bar of 11% and 64% for predicting no change", "least_change_taken_as_resolved": "26%"}, "refractive index": {"bar": "missed, with an error in a change of 4.1% among films, against a bar of 3.5% and 19% for predicting no change", "least_change_taken_as_resolved": "7%"}, "dielectric constant κ": {"bar": "missed, with an error in a change of 37% (45% among films), against a bar of 15% and 90% for predicting no change", "least_change_taken_as_resolved": "57%"}, "Tauc gap": {"bar": "missed, with an error in a change of 23%, against a bar of 9% and 39% for predicting no change", "least_change_taken_as_resolved": "26%"}, "mean bond length": {"bar": "missed, with an error in a change of 2.7% among films, against a bar of 2% and 22% for predicting no change", "least_change_taken_as_resolved": "4%"}, "mean coordination number": {"bar": "missed, with an error in a change of 13% (15% among films), against a bar of 10% and 69% for predicting no change", "least_change_taken_as_resolved": "17%"}}}, "atoms_in_the_cell": {"Al": 3, "B": 3, "O": 65, "Si": 24, "Ti": 4}, "density_g_per_cm3": 2.251, "youngs_modulus_gpa": 54.282, "mean_coordination": 3.912, "mean_bond_length_angstrom": 1.637, "formation_energy_ev_per_atom": -2.976, "static_dielectric_constant": 4.42, "refractive_index": 1.519, "tauc_gap_ev": 5.446, "bulk_modulus_gpa": 33.624, "shear_modulus_gpa": 22.049, "electronic_dielectric_constant": 2.27, "hse06_gap_between_levels_at_gamma_ev": 5.414, "failures": [], "structure_from_the_learned_potential": {"cubic_cell_side_angstrom": 11.407, "positions_angstrom": {"Al": [[0.39, 11.157, 9.136], [1.959, 4.446, 9.722], [9.619, 1.852, 8.072]], "B": [[6.567, 0.851, 4.597], [0.751, 9.232, 7.163], [4.433, 3.79, 1.422]], "O": [[10.394, 7.651, 1.902], [0.81, 3.309, 5.716], [1.605, 4.182, 8.101], [1.379, 0.71, 8.089], [7.864, 2.047, 0.169], [7.625, 0.594, 5.387], [5.706, 3.342, 1.677], [10.171, 11.12, 4.013], [3.657, 8.302, 4.049], [1.692, 0.868, 1.558], [8.193, 7.585, 0.184], [9.694, 1.06, 1.823], [8.253, 4.875, 6.837], [5.825, 0.333, 0.802], [6.802, 8.473, 7.308], [11.31, 6.66, 4.212], [6.797, 5.024, 3.391], [0.965, 11.165, 10.735], [6.144, 3.928, 9.436], [2.139, 2.542, 3.532], [4.04, 7.885, 1.473], [9.169, 7.345, 7.692], [8.956, 9.463, 6.041], [10.028, 0.89, 6.694], [3.518, 4.964, 10.088], [10.078, 0.487, 9.312], [3.386, 2.737, 5.889], [7.995, 2.264, 8.426], [2.222, 9.684, 1.067], [6.65, 0.617, 3.248], [8.003, 5.703, 9.612], [3.761, 0.356, 6.943], [0.278, 8.135, 6.462], [3.389, 2.922, 1.273], [8.252, 3.179, 2.44], [5.208, 9.946, 2.63], [7.818, 11.067, 10.661], [5.399, 1.319, 5.091], [1.846, 9.894, 6.636], [5.912, 6.046, 7.898], [9.96, 9.626, 10.744], [2.14, 6.528, 5.539], [5.464, 2.357, 7.493], [6.715, 6.663, 5.461], [8.753, 9.992, 2.003], [9.999, 5.703, 11.148], [8.545, 9.858, 8.524], [5.974, 1.395, 9.864], [4.03, 0.827, 2.709], [11.399, 5.247, 1.941], [6.031, 7.506, 3.09], [0.141, 9.643, 8.284], [1.543, 7.394, 2.254], [10.473, 3.47, 7.907], [0.836, 4.374, 10.957], [4.42, 7.578, 6.445], [11.25, 10.396, 1.677], [7.581, 5.091, 0.803], [11.249, 5.567, 6.669], [10.18, 3.259, 0.625], [1.663, 0.815, 5.45], [2.457, 7.255, 11.14], [5.683, 6.414, 10.485], [4.461, 5.864, 4.445], [4.224, 5.134, 1.319]], "Si": [[6.347, 5.504, 9.326], [2.153, 0.078, 6.826], [9.008, 2.37, 1.263], [0.387, 4.023, 7.09], [10.993, 4.637, 0.491], [5.965, 7.21, 6.791], [2.442, 8.102, 1.109], [5.416, 0.105, 2.335], [8.413, 8.741, 7.375], [1.172, 10.911, 0.864], [8.415, 6.042, 11.205], [4.749, 8.448, 2.838], [6.02, 6.22, 4.083], [4.524, 1.683, 6.393], [0.108, 6.729, 2.601], [2.808, 1.774, 2.269], [9.951, 11.022, 2.442], [3.597, 7.077, 5.135], [6.447, 2.484, 8.755], [9.092, 10.618, 9.801], [6.85, 0.867, 11.101], [0.543, 6.771, 5.694], [1.997, 2.361, 5.127], [7.054, 4.186, 2.053]], "Ti": [[4.034, 6.183, 11.261], [9.237, 11.203, 5.564], [9.42, 8.761, 0.863], [9.32, 5.512, 7.836]]}}, "structure_relaxed_by_dft": {"cubic_cell_side_angstrom": 11.42, "positions_angstrom": {"Al": [[0.321, 11.171, 9.161], [1.98, 4.406, 9.745], [9.618, 1.858, 8.095]], "B": [[6.575, 0.778, 4.683], [0.746, 9.226, 7.216], [4.437, 3.828, 1.42]], "O": [[10.404, 7.667, 1.911], [0.818, 3.284, 5.742], [1.602, 4.167, 8.128], [1.286, 0.728, 8.108], [7.899, 2.049, 0.128], [7.662, 0.586, 5.459], [5.709, 3.354, 1.653], [10.192, 11.199, 4.025], [3.631, 8.305, 4.033], [1.77, 0.848, 1.542], [8.185, 7.592, 0.181], [9.707, 1.055, 1.792], [8.283, 4.885, 6.86], [5.853, 0.391, 0.854], [6.846, 8.472, 7.252], [11.35, 6.685, 4.216], [6.824, 5.083, 3.308], [0.896, 11.246, 10.756], [6.177, 3.952, 9.447], [2.094, 2.53, 3.542], [4.026, 7.918, 1.453], [9.214, 7.342, 7.688], [9.04, 9.494, 6.078], [10.079, 0.906, 6.725], [3.55, 4.88, 10.113], [10.028, 0.468, 9.33], [3.411, 2.711, 5.868], [7.994, 2.262, 8.435], [2.187, 9.671, 0.962], [6.663, 0.574, 3.327], [8.023, 5.736, 9.596], [3.71, 0.394, 7.086], [0.32, 8.111, 6.511], [3.363, 2.988, 1.307], [8.26, 3.184, 2.406], [5.129, 10.001, 2.619], [7.771, 11.061, 10.679], [5.379, 1.137, 5.204], [1.84, 9.91, 6.707], [5.953, 6.045, 7.865], [9.951, 9.656, 10.806], [2.163, 6.507, 5.539], [5.462, 2.387, 7.51], [6.743, 6.649, 5.419], [8.782, 10.005, 2.043], [10.012, 5.714, 11.152], [8.532, 9.807, 8.58], [5.963, 1.422, 9.892], [4.078, 0.932, 2.76], [11.402, 5.254, 1.944], [6.024, 7.574, 3.079], [0.109, 9.641, 8.327], [1.543, 7.389, 2.209], [10.478, 3.475, 7.921], [0.839, 4.402, 10.96], [4.453, 7.566, 6.411], [11.295, 10.438, 1.72], [7.585, 5.07, 0.734], [11.287, 5.552, 6.666], [10.206, 3.264, 0.606], [1.68, 0.792, 5.477], [2.471, 7.229, 11.111], [5.681, 6.447, 10.445], [4.478, 5.878, 4.39], [4.266, 5.18, 1.299]], "Si": [[6.37, 5.527, 9.305], [2.119, 0.086, 6.887], [9.031, 2.371, 1.237], [0.387, 4.009, 7.105], [11.007, 4.652, 0.486], [6.003, 7.204, 6.751], [2.435, 8.097, 1.058], [5.423, 0.141, 2.379], [8.453, 8.74, 7.38], [1.172, 10.936, 0.851], [8.426, 6.054, 11.193], [4.718, 8.486, 2.822], [6.036, 6.253, 4.032], [4.515, 1.655, 6.452], [0.112, 6.742, 2.599], [2.818, 1.805, 2.283], [9.979, 11.051, 2.454], [3.609, 7.072, 5.111], [6.448, 2.5, 8.774], [9.059, 10.61, 9.841], [6.848, 0.883, 11.122], [0.567, 6.763, 5.706], [2.001, 2.34, 5.138], [7.066, 4.193, 2.004]], "Ti": [[4.04, 6.172, 11.224], [9.285, 11.238, 5.593], [9.398, 8.761, 0.889], [9.361, 5.521, 7.857]]}}, "run_times": ["melt and quench on the learned potential PET-MAD-S 1.6 (with VASP's single points, to correct its pressure), 6 runs (99 to 102 atoms): 5,229 to 5,817 s each on 4 vCPUs (AMD EPYC, Intel Xeon).", "r²SCAN+rVV10 relaxation in VASP, 6 runs (99 to 102 atoms): 313 to 953 s each on 16 vCPUs (AMD EPYC, Intel Xeon).", "r²SCAN response to a field in VASP, 4 runs (99 to 102 atoms): 875 to 2,867 s each on 16 vCPUs (AMD EPYC, Intel Xeon).", "r²SCAN response to a field in VASP (again, by damped steps, as the Born charges had missed their sum rule), 4 runs (99 to 102 atoms): 1,701 to 2,914 s each on 16 vCPUs (AMD EPYC).", "r²SCAN+rVV10 force constants in VASP, 4 runs (99 to 102 atoms): 495 to 855 s each on 16 vCPUs (AMD EPYC, Intel Xeon).", "r²SCAN+rVV10 elastic constants in VASP, 6 runs (99 to 102 atoms): 718 to 1,594 s each on 16 vCPUs (AMD EPYC, Intel Xeon).", "HSE06 levels in VASP, 4 runs (99 to 102 atoms): 131 to 177 s each on 16 vCPUs (AMD EPYC, Intel Xeon).", "r²SCAN optical spectrum in VASP, 4 runs (99 to 102 atoms): 493 to 611 s each on 16 vCPUs (AMD EPYC, Intel Xeon)."]}